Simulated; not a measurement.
{"formula": "Na2EuIO6", "space_group": "P2_1/c", "property": "refractive index and optical absorption", "method": {"name": "r²SCAN by independent particles, moved to HSE06's gap, without excitons, local fields, phonons or spin–orbit coupling", "program": "dft", "known_error": "We have no test on magnets, and in our tests on 54 other crystals with direct gaps over 1.2 eV, it missed the refractive index measured below the gap by 3% on average."}, "notes": ["Spin–orbit coupling, which is left out, splits a partly filled f shell, and may change the gap and this spectrum markedly.", "The onsets share the error of HSE06's gap. We have no test on trivalent europium, whose empty 4f level may set the gap, and in our tests on three chalcogenides of divalent europium, whose gaps start from 4f levels, HSE06 was 1 to 1.5 eV narrower than the measured gap.", "Coordinates of k are in the reciprocal axes of the conventional cell.", "The remaining notes are on the crystal's structure and ground state.", "r²SCAN puts Eu's filled 4f levels too high, which narrows the gap of a compound of divalent Eu or closes it, and its volume can be 5% too small. It also binds trivalent Eu too weakly, by about 0.6 eV for each Eu atom beyond its usual error, in our test against measurement.", "Beside the open 4f shell of trivalent Ce, Eu or Yb, the gap in r²SCAN usually opens at the 4f levels, and was 4 to 8 times too narrow in our tests on five oxides.", "r²SCAN can choose the wrong magnetic order, or give one to a crystal that really has none."], "caution": "Some of these results are doubtful; see the notes after them.", "structure": {"cell": {"a": 5.62, "b": 5.733, "c": 9.795, "beta": 124.88}, "sites": [["Na", "4e", 0.2572, 0.0402, 0.7471], ["Eu", "2a", 0, 0, 0], ["I", "2d", 0.5, 0, 0.5], ["O", "4e", 0.181, 0.0395, 0.278], ["O", "4e", 0.273, 0.6822, 0.0438], ["O", "4e", 0.3865, 0.2312, 0.0592]], "relaxed_in": "r²SCAN", "starting_structure": "a guess, made by putting other elements into another crystal's structure, and relaxing or resizing it with learned potentials"}, "values": {"refractive_index_at_long_wavelengths": 1.81, "electronic_permittivity": 3.28, "refractive_index_at_589_nm": 1.86, "refractive_index_at_589_nm_by_polarisation": {"at 10° from c": 1.83, "nearly perpendicular to the bc plane": 1.85, "along b": 1.89}, "birefringence_at_long_wavelengths": 0.04, "birefringence_at_589_nm": 0.054, "abbe_number": 19, "onset_of_direct_absorption_at_1_per_μm_eV": 3.3, "onset_above_band_gap_eV": 0.09, "onset_of_direct_absorption_at_10_per_μm_eV": 3.42, "direct_absorption_at_589_nm_per_μm": 0, "efficiency_of_an_ideal_solar_cell_0.5_μm_thick_by_direct_absorption_percent": 2.2}, "ground_state": {"method": "r²SCAN", "program": "dft", "energy_above_hull_meV_per_atom": 0, "magnetic_order": "ferromagnetic"}, "notes_on_the_results": {"notes": ["Every transition is moved up by 2.74 eV, which makes the least direct gap 3.27 eV, as in HSE06. The band gap in HSE06 is 3.21 eV, and without phonons nothing is absorbed between the two.", "The transition across r²SCAN's least direct gap, at the zone-boundary point k = (0.5, 0, 0), is forbidden or nearly so: its Kane energy 2|p|²/m is under 0.01 eV. No transition at that point up to 3.0 eV higher has a mean Kane energy of 1 eV.", "Some polarisation reaches 1 per μm at 3.27 eV, and at 3.38 eV all of them do, a spread of 0.11 eV. The first polarisation lies along b and the last at 11° from c, 90° apart.", "Up to 10 eV, the mean ε₂, smoothed by 0.1 eV, has 5 peaks, of which the lowest in energy and the most prominent are 1.6 at 3.5 eV, 1.2 at 3.9 eV, 0.75 at 6.6 eV and 1.9 at 7.9 eV.", "The shift exceeds the gap that it corrects, so the strength of the absorption near the edge is uncertain. Where that absorption is strong, the index is uncertain too, even at long wavelengths. In a magnet one shift for all transitions is crude, and those within an ion's own shell, which colour many such crystals, are missing. If p, d or f levels of I form a band edge, spin–orbit coupling mixes them, which can brighten a weak or forbidden transition, though not one that parity forbids, and can shrink the spread between polarisations. r²SCAN misplaces the f levels of Eu, so the transitions from or to them are unreliable.", "The remaining notes are on the crystal's structure and ground state.", "Its Eu has a moment of about 6 μB, which marks it as trivalent, or nearly so. The real trivalent ion has no moment in its ground state, since its orbital moment, which is left out here, cancels its spin. r²SCAN also puts its one empty majority-spin 4f level at or just above the Fermi level, which closes any real gap or makes it far too narrow."]}, "run_times": {"this_property": ["HSE06 single point with band energies (20 atoms, 36 k-points, bands at 7 k-points, spin-polarised): 97 s on 16 vCPUs (Intel Xeon).", "r²SCAN single point with independent-particle optics (20 atoms, 160 k-points, 80-point k-mesh for the optics, 176 bands, k·p interpolation between the k-points, spin-polarised): 76 s on 16 vCPUs (Intel Xeon).", "r²SCAN single point with independent-particle optics (20 atoms, 160 k-points, 1 k-point for the optics, 50 empty bands, spin-polarised): 2.3 min on 16 vCPUs (Intel Xeon).", "Together these used 82 vCPU-minutes."]}}